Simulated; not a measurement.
{"subject": "A step of wet etching: the Ti–N bond of Ti(NH₂)₃–NHTi(NH₂)₃, attacked in water by HO₂⁻, keeping its O–O bond, with 3 further water molecules", "context": "The cluster is a free molecule that stands for one site of a nitrogen-rich nitride of Ti, with no lattice to hold it. A metal starts with at most four neighbours here, fewer than it has in many solids, and so may react far more easily than its film. Its levels include its uptake of water, which is taken to be fast, so they aren't like for like with a nonmetal's. It can take up only the case's own few waters, which it shares with any second metal, so it may still have too few. The etchant is met in the SC-1 clean. Clusters and etchants are crossed systematically, so this needn't be a workable etch, and one step's rate isn't a film's etch rate.", "cluster_smiles": "[NH2][Ti]([NH2])([NH2])[NH:2][Ti:1]([NH2])([NH2])[NH2]", "etchant_smiles": "[O-:3]O", "numbered_atoms": "1 is the centre, 2 leaves it, and 3 or an atom like it attacks. Protons on N, O, S and halogens are free to move, so the names are of the starting forms.", "total_charge": -1, "method": {"search": "A learned potential (OrbMol-v2), with a correction for the solvent that we fitted to DFT, searched at random for the complexes, intermediates and saddles, with protons passing directly or by way of the other molecules. It kept only paths on which the named etchant breaks the named bond, though a water may bind the centre too, and which leave the cluster's other bonds whole. So an attack by another of the molecules, on another bond or on a capping group may be faster. It also left out structures with a further bridge to a metal, which can be much lower. Most of that search ran on a quicker network that we taught to copy the potential, which then refined the lowest. A second search tried more of the waters on each metal, and other ways of sharing them and their protons, at the minima and saddles of the likelier paths, and a third did so again at those that then seemed to decide the barrier. DFT converged those that seemed clearly lower, and ωB97M-V chose among them. B3LYP-D4 binds each of a metal's ligands about 10 kJ/mol more weakly than ωB97M-V. That, and its liking for H₃O⁺, were then allowed for in choosing those forms, the paths and the side wells. All structures are closed shells, so no path by way of radicals, or of the solid's own electrons and holes, was searched.", "structures_and_vibrations": "B3LYP-D4 in PySCF, in a C-PCM continuum of water with SMD's radii (but at least 2 Å for metals), then converged the lowest candidates, followed each saddle downhill to both its ends by relaxations in short steps, and gave the vibrations, by differences of its forces. Its basis is def2-SVP on H to F, and def2-TZVP on heavier atoms without the main groups' f functions, with diffuse functions on N, chalcogens and halogens. Every structure, vibration and energy here is from DFT or beyond. ", "energies": "Final energies are single points by PySCF, in the def2-TZVPD basis with density fitting, in SMD's continuum of water at 25 °C, with SMD18's radii for Br and I and at least 2 Å for each metal. Elements past Kr have def2's scalar-relativistic core potentials, and there is no other relativity, no spin–orbit coupling and no counterpoise correction. The second continuum is C-PCM, with 1.2 times the van der Waals radii (1.32 Å for H, and at least 2.4 Å for metals) and no surface tensions. The values in a vacuum are on the same structures. There most ions with two or more negative charges don't bind their last electrons, which only the basis holds in. CCSD(T) is a composite estimate of its basis limit in a vacuum, with ωB97M-V's solvation energy added: Hartree–Fock in quadruple zeta, MP2's correlation extrapolated from triple and quadruple zeta (both by PySCF), and Psi4's DLPNO-CCSD(T) less its local MP2 in triple zeta, with its normal cut-offs, but for a tight one on pairs and looser ones on triples. The bases are jun-cc-pV(n+d)Z for H, B to F and Al to Cl, cc-pwCVnZ for the d block, and aug-cc-pwCVnZ less its highest diffuse shell for the heavier p block, with core potentials from Cu on. The d block's outer cores and the heavier p block's d shells are correlated, and other cores are frozen. On 14 small reactions of ours, the local approximation was 0.014 eV (0.6% of their mean size) from canonical CCSD(T) on average, and at most 0.04 eV (3%), and bound every complex a little too weakly.", "charges_and_bond_orders": "Charges, Wiberg's bond orders (both in intrinsic atomic orbitals) and frontier levels are ωB97M-V's in SMD. Atoms are numbered by their lines in that point's own structure, and angles are in degrees.", "free_energies": "A free energy adds to each method's energy the zero-point and thermal terms of a rigid rotor and harmonic oscillator, with Grimme's free-rotor entropy for soft modes, at 1 mol/L. Each state is the lowest arrangement that was found for it, with no symmetry number or entropy of conformers, so values are for one bond. Changes of conformer and of hydrogen bonds, the moves of protons away from an intermediate's centre or within the reactants' and products' complexes, and a metal's uptake of water are all taken to be fast.", "barriers_and_rates": "The barrier is the largest rise in free energy along the path, from the separate reactants, their complex, or any intermediate that is reached before that rise's top. B3LYP-D4, with estimated thermal terms, judges which minima off the path are so reached. But where such a minimum seemed deep enough to raise the barrier, and its way in lay within about 30 kJ/mol of that top, ωB97M-V at 25 °C settles it for all methods. Every method's barrier is along the path that is lowest by ωB97M-V, which needn't be its own lowest. Rates are Eyring's, with no tunnelling or recrossing. The continuum is that of pure water at 25 °C at every temperature, which is a rough stand-in for a hot or concentrated bath, and its own entropy is counted in the energy. Bringing molecules together costs a gas's entropy here, so a barrier from the separate reactants probably grows too fast with temperature, by roughly 15 kJ/mol in 100 K, and these rates give no reliable activation energy."}, "known_errors": "These calculations missed their check against measurements, in every method. On 31 measured rates of molecules in water, ωB97M-V's barriers are 13 kJ/mol (17%) off on average, which is over a hundredfold in rate. It orders 49 of 53 clearly different pairs of molecules' rates rightly, but its differences are about as far off as the measured ones are large. Against 19 etch rates of Si, Ge and their compounds, each taken as one site's barrier, it's 27 kJ/mol (30%) off, and orders only 16 of 21 clear pairs rightly, so it doesn't predict selectivities. Its 22 activation energies are 30 kJ/mol (51%) too low on average. No molecule tested an oxidation, fluoride's attack on Si, or any bond of Si or Ge but Si–O, and nothing tested HfO₂, ZrO₂, a low-k film or any III–V compound but AlN. For metals, ωB97M-V's barriers are 15 kJ/mol (29%) too low on average for eight exchanges on dissolved Al and Ga. Against nine etch rates of metals' oxides they are 44 (54%) too low, and order only 8 of 14 clear pairs rightly. In our own tests, three new searches in place of the one, with an earlier and less thorough way of following them up, moved 102 barriers by 4 kJ/mol (6%) on average, 13 of them by over 10, and by at most 26. Converging and vibrating the structures again in a triple-zeta basis on every atom moved 21 smaller cases' barriers by 1.2 kJ/mol (1.4%) on average, and by at most 4. The forces leave out the grid's response. Adding it, on a finer grid, moved 34 structures' free energies by 0.3 kJ/mol on average (0.4% of a typical barrier), and by at most 3.", "separate_reactants": {"about": "The zero of every level is the cluster alone at 1 mol/L, and the etchant together with its waters at 1 mol/L, each in the continuum. The cluster's form has N(Ti)(Ti) and NH₃(Ti) in place of the named form's NH(Ti)(Ti) and NH₂(Ti), since none was found that is clearly lower by ωB97M-V. Its metal has taken up no more water there, so the other levels include any that it then binds. The etchant's waters are arranged as in a further search, for forms with fewer hydrogen bonds, whose softer vibrations lower the free energy. ", "cluster": {"centre": "Ti6", "centre's_charge": 1.23, "centre's_neighbours": [{"atoms": "Ti6–N5", "group": "N(Ti), which leaves", "length_ang": 1.759, "bond_order": 1.61, "charge": -0.86, "hydrogen_bonds_accepted": 0}, {"atoms": "Ti6–N7", "group": "NH₂", "length_ang": 1.918, "bond_order": 0.99, "charge": -0.95, "hydrogen_bonds_accepted": 0, "angle_from_the_leaving_atom": 112}, {"atoms": "Ti6–N8", "group": "NH₃", "length_ang": 2.16, "bond_order": 0.41, "charge": -0.79, "hydrogen_bonds_accepted": 0, "angle_from_the_leaving_atom": 105}, {"atoms": "Ti6–N9", "group": "NH₂", "length_ang": 1.919, "bond_order": 0.99, "charge": -0.95, "hydrogen_bonds_accepted": 0, "angle_from_the_leaving_atom": 112}], "highest_filled_eV": -8.664, "lowest_empty_eV": 0.564, "imaginary_modes_counted_as_real_per_cm": ["62i"]}, "etchant_with_its_waters": {"molecules": "HO₂⁻ + 3 H₂O", "highest_filled_eV": -8.871, "imaginary_modes_counted_as_real_per_cm": ["54i"]}}, "mechanism": "binding first: the metal takes a new group, beside its waters or in place of one, and the bond breaks afterwards", "lowest_path_found": [{"point": "the reactants' complex", "molecules": "Ti₂H₁₉N₇O₃ + HO₂⁻", "free_energy_at_25_C_kJ_per_mol": {"ωB97M-V": -275.6, "PBE0-D3(BJ)": -263.1, "r²SCAN-D4": -282.7, "LC-ωPBE-D3(BJ)": -301.8, "ωB97M-V in C-PCM": -227.1}, "energy_without_thermal_terms_by_ωB97M-V_kJ_per_mol": -403.0, "centre": "Ti6", "centre's_charge": 1.3, "centre's_neighbours": [{"atoms": "Ti6–N5", "group": "NH₂(Ti), which leaves", "length_ang": 2.106, "bond_order": 0.53, "charge": -0.95, "hydrogen_bonds_accepted": 0}, {"atoms": "Ti6–N7", "group": "NH₃", "length_ang": 2.185, "bond_order": 0.4, "charge": -0.82, "hydrogen_bonds_accepted": 0, "angle_from_the_leaving_atom": 135}, {"atoms": "Ti6–N8", "group": "NH₃", "length_ang": 2.253, "bond_order": 0.32, "charge": -0.81, "hydrogen_bonds_accepted": 0, "angle_from_the_leaving_atom": 79}, {"atoms": "Ti6–N9", "group": "NH₂", "length_ang": 1.944, "bond_order": 0.95, "charge": -0.95, "hydrogen_bonds_accepted": 0, "angle_from_the_leaving_atom": 97}, {"atoms": "Ti6–O14", "group": "O", "length_ang": 1.667, "bond_order": 1.85, "charge": -0.76, "hydrogen_bonds_accepted": 0, "angle_from_the_leaving_atom": 110}], "imaginary_modes_counted_as_real_per_cm": ["24i"]}, {"point": "saddle 1", "what": "Between the two ends of its descents, Ti6–O11 forms and H27 moves from O10 to N7.", "unstable_mode_per_cm": "680i", "that_mode_mostly_changes": ["N7–H27", "O10–H27"], "free_energy_at_25_C_kJ_per_mol": {"ωB97M-V": -274.8, "PBE0-D3(BJ)": -265.0, "r²SCAN-D4": -287.9, "LC-ωPBE-D3(BJ)": -302.3, "ωB97M-V in C-PCM": -233.9}, "energy_without_thermal_terms_by_ωB97M-V_kJ_per_mol": -389.3, "centre": "Ti6", "centre's_charge": 1.3, "centre's_neighbours": [{"atoms": "Ti6–N5", "group": "NH₂(Ti), which leaves", "length_ang": 2.142, "bond_order": 0.48, "charge": -0.95, "hydrogen_bonds_accepted": 0}, {"atoms": "Ti6–N7", "group": "NH₂", "length_ang": 2.11, "bond_order": 0.52, "charge": -0.93, "hydrogen_bonds_accepted": 1, "angle_from_the_leaving_atom": 142}, {"atoms": "Ti6–N8", "group": "NH₃", "length_ang": 2.261, "bond_order": 0.32, "charge": -0.8, "hydrogen_bonds_accepted": 0, "angle_from_the_leaving_atom": 78}, {"atoms": "Ti6–N9", "group": "NH₂", "length_ang": 1.953, "bond_order": 0.9, "charge": -0.96, "hydrogen_bonds_accepted": 0, "angle_from_the_leaving_atom": 96}, {"atoms": "Ti6–O14", "group": "O", "length_ang": 1.676, "bond_order": 1.81, "charge": -0.8, "hydrogen_bonds_accepted": 0, "angle_from_the_leaving_atom": 104}], "other_changing_bonds": [{"atoms": "N7–H27", "length_ang": 1.363, "bond_order": 0.39}, {"atoms": "O10–H27", "length_ang": 1.16, "bond_order": 0.48}], "other_imaginary_modes_counted_as_real_per_cm": ["29i"]}, {"point": "intermediate 1", "what": "an intermediate with the bond whole, and a new group other than water on the metal", "molecules": "Ti₂H₂₀N₇O₅⁻", "free_energy_at_25_C_kJ_per_mol": {"ωB97M-V": -288.7, "PBE0-D3(BJ)": -266.2, "r²SCAN-D4": -292.8, "LC-ωPBE-D3(BJ)": -310.9, "ωB97M-V in C-PCM": -238.3}, "energy_without_thermal_terms_by_ωB97M-V_kJ_per_mol": -420.1, "centre": "Ti6", "centre's_charge": 1.29, "centre's_neighbours": [{"atoms": "Ti6–N5", "group": "NH₂(Ti), which leaves", "length_ang": 2.136, "bond_order": 0.49, "charge": -0.94, "hydrogen_bonds_accepted": 0}, {"atoms": "Ti6–N7", "group": "NH₃", "length_ang": 2.267, "bond_order": 0.32, "charge": -0.81, "hydrogen_bonds_accepted": 0, "angle_from_the_leaving_atom": 82}, {"atoms": "Ti6–N8", "group": "NH₃", "length_ang": 2.236, "bond_order": 0.36, "charge": -0.8, "hydrogen_bonds_accepted": 0, "angle_from_the_leaving_atom": 154}, {"atoms": "Ti6–N9", "group": "NH₂", "length_ang": 1.942, "bond_order": 0.95, "charge": -0.94, "hydrogen_bonds_accepted": 0, "angle_from_the_leaving_atom": 99}, {"atoms": "Ti6–O11", "group": "OH(O)", "length_ang": 2.646, "bond_order": 0.11, "charge": -0.53, "hydrogen_bonds_accepted": 0, "angle_from_the_leaving_atom": 89}, {"atoms": "Ti6–O14", "group": "O", "length_ang": 1.674, "bond_order": 1.83, "charge": -0.78, "hydrogen_bonds_accepted": 0, "angle_from_the_leaving_atom": 100}], "imaginary_modes_counted_as_real_per_cm": ["69i"]}, {"point": "saddle 2", "what": "Between the two ends of its descents, H33 moves from O11 to O13.", "unstable_mode_per_cm": "798i", "that_mode_mostly_changes": ["O13–H33", "O11–H33"], "free_energy_at_25_C_kJ_per_mol": {"ωB97M-V": -294.4, "PBE0-D3(BJ)": -275.3, "r²SCAN-D4": -306.5, "LC-ωPBE-D3(BJ)": -316.7, "ωB97M-V in C-PCM": -253.9}, "energy_without_thermal_terms_by_ωB97M-V_kJ_per_mol": -412.3, "note": "By ωB97M-V, with the thermal terms, it lies under a neighbouring minimum, and so is no barrier from that side.", "centre": "Ti6", "centre's_charge": 1.28, "centre's_neighbours": [{"atoms": "Ti6–N5", "group": "NH₂(Ti), which leaves", "length_ang": 2.166, "bond_order": 0.46, "charge": -0.94, "hydrogen_bonds_accepted": 0}, {"atoms": "Ti6–N7", "group": "NH₃", "length_ang": 2.233, "bond_order": 0.35, "charge": -0.8, "hydrogen_bonds_accepted": 0, "angle_from_the_leaving_atom": 159}, {"atoms": "Ti6–N8", "group": "NH₃", "length_ang": 2.407, "bond_order": 0.2, "charge": -0.85, "hydrogen_bonds_accepted": 0, "angle_from_the_leaving_atom": 84}, {"atoms": "Ti6–N9", "group": "NH₂", "length_ang": 1.957, "bond_order": 0.93, "charge": -0.96, "hydrogen_bonds_accepted": 0, "angle_from_the_leaving_atom": 98}, {"atoms": "Ti6–O11", "group": "OH(O)", "length_ang": 2.127, "bond_order": 0.39, "charge": -0.52, "hydrogen_bonds_accepted": 0, "angle_from_the_leaving_atom": 87}, {"atoms": "Ti6–O14", "group": "O", "length_ang": 1.696, "bond_order": 1.72, "charge": -0.81, "hydrogen_bonds_accepted": 1, "angle_from_the_leaving_atom": 97}], "other_changing_bonds": [{"atoms": "O11–H33", "length_ang": 1.206, "bond_order": 0.41}, {"atoms": "O13–H33", "length_ang": 1.207, "bond_order": 0.43}]}, {"point": "intermediate 2", "what": "an intermediate with the bond whole, and a new group other than water on the metal", "molecules": "Ti₂H₂₀N₇O₅⁻", "free_energy_at_25_C_kJ_per_mol": {"ωB97M-V": -324.0, "PBE0-D3(BJ)": -297.6, "r²SCAN-D4": -327.9, "LC-ωPBE-D3(BJ)": -342.3, "ωB97M-V in C-PCM": -276.6}, "energy_without_thermal_terms_by_ωB97M-V_kJ_per_mol": -441.0, "centre": "Ti6", "centre's_charge": 1.28, "centre's_neighbours": [{"atoms": "Ti6–N5", "group": "NH₂(Ti), which leaves", "length_ang": 2.161, "bond_order": 0.47, "charge": -0.93, "hydrogen_bonds_accepted": 0}, {"atoms": "Ti6–N7", "group": "NH₃", "length_ang": 2.303, "bond_order": 0.29, "charge": -0.79, "hydrogen_bonds_accepted": 0, "angle_from_the_leaving_atom": 166}, {"atoms": "Ti6–N8", "group": "NH₃", "length_ang": 2.493, "bond_order": 0.17, "charge": -0.83, "hydrogen_bonds_accepted": 0, "angle_from_the_leaving_atom": 85}, {"atoms": "Ti6–N9", "group": "NH₂", "length_ang": 1.979, "bond_order": 0.87, "charge": -0.98, "hydrogen_bonds_accepted": 0, "angle_from_the_leaving_atom": 96}, {"atoms": "Ti6–O10", "group": "O(O)", "length_ang": 2.041, "bond_order": 0.5, "charge": -0.58, "hydrogen_bonds_accepted": 1, "angle_from_the_leaving_atom": 89}, {"atoms": "Ti6–O14", "group": "O", "length_ang": 1.688, "bond_order": 1.77, "charge": -0.81, "hydrogen_bonds_accepted": 0, "angle_from_the_leaving_atom": 99}]}, {"point": "saddle 3", "what": "Between the two ends of its descents, H27 moves from O10 to N9.", "unstable_mode_per_cm": "865i", "that_mode_mostly_changes": ["N9–H27", "O10–H27"], "free_energy_at_25_C_kJ_per_mol": {"ωB97M-V": -313.5, "PBE0-D3(BJ)": -298.3, "r²SCAN-D4": -327.9, "LC-ωPBE-D3(BJ)": -341.8, "ωB97M-V in C-PCM": -259.3}, "energy_without_thermal_terms_by_ωB97M-V_kJ_per_mol": -435.1, "centre": "Ti6", "centre's_charge": 1.33, "centre's_neighbours": [{"atoms": "Ti6–N5", "group": "NH₂(Ti), which leaves", "length_ang": 2.136, "bond_order": 0.48, "charge": -0.95, "hydrogen_bonds_accepted": 0}, {"atoms": "Ti6–N7", "group": "NH₃", "length_ang": 2.434, "bond_order": 0.19, "charge": -0.83, "hydrogen_bonds_accepted": 0, "angle_from_the_leaving_atom": 78}, {"atoms": "Ti6–N8", "group": "NH₃", "length_ang": 2.225, "bond_order": 0.34, "charge": -0.81, "hydrogen_bonds_accepted": 0, "angle_from_the_leaving_atom": 92}, {"atoms": "Ti6–N9", "group": "NH₂", "length_ang": 2.118, "bond_order": 0.52, "charge": -0.93, "hydrogen_bonds_accepted": 1, "angle_from_the_leaving_atom": 159}, {"atoms": "Ti6–O11", "group": "O(O)", "length_ang": 1.968, "bond_order": 0.68, "charge": -0.57, "hydrogen_bonds_accepted": 0, "angle_from_the_leaving_atom": 94}, {"atoms": "Ti6–O14", "group": "O", "length_ang": 1.694, "bond_order": 1.72, "charge": -0.81, "hydrogen_bonds_accepted": 1, "angle_from_the_leaving_atom": 96}], "other_changing_bonds": [{"atoms": "N9–H27", "length_ang": 1.364, "bond_order": 0.38}, {"atoms": "O10–H27", "length_ang": 1.158, "bond_order": 0.48}]}, {"point": "intermediate 3", "what": "an intermediate with the bond whole, and a new group other than water on the metal", "molecules": "Ti₂H₂₀N₇O₅⁻", "free_energy_at_25_C_kJ_per_mol": {"ωB97M-V": -331.1, "PBE0-D3(BJ)": -313.4, "r²SCAN-D4": -344.1, "LC-ωPBE-D3(BJ)": -358.4, "ωB97M-V in C-PCM": -264.5}, "energy_without_thermal_terms_by_ωB97M-V_kJ_per_mol": -461.6, "centre": "Ti6", "centre's_charge": 1.3, "centre's_neighbours": [{"atoms": "Ti6–N5", "group": "NH₂(Ti), which leaves", "length_ang": 2.128, "bond_order": 0.5, "charge": -0.94, "hydrogen_bonds_accepted": 0}, {"atoms": "Ti6–N7", "group": "NH₃", "length_ang": 2.385, "bond_order": 0.21, "charge": -0.85, "hydrogen_bonds_accepted": 0, "angle_from_the_leaving_atom": 83}, {"atoms": "Ti6–N8", "group": "NH₃", "length_ang": 2.239, "bond_order": 0.32, "charge": -0.81, "hydrogen_bonds_accepted": 0, "angle_from_the_leaving_atom": 89}, {"atoms": "Ti6–N9", "group": "NH₃", "length_ang": 2.264, "bond_order": 0.32, "charge": -0.79, "hydrogen_bonds_accepted": 0, "angle_from_the_leaving_atom": 163}, {"atoms": "Ti6–O10", "group": "O(O)", "length_ang": 1.873, "bond_order": 0.94, "charge": -0.5, "hydrogen_bonds_accepted": 0, "angle_from_the_leaving_atom": 97}, {"atoms": "Ti6–O14", "group": "O", "length_ang": 1.7, "bond_order": 1.7, "charge": -0.82, "hydrogen_bonds_accepted": 1, "angle_from_the_leaving_atom": 98}], "imaginary_modes_counted_as_real_per_cm": ["28i", "21i"]}, {"point": "intermediate 4", "what": "an intermediate with the bond whole, and a new group other than water on the metal", "molecules": "Ti₂H₂₀N₇O₅⁻", "free_energy_at_25_C_kJ_per_mol": {"ωB97M-V": -399.9, "PBE0-D3(BJ)": -374.3, "r²SCAN-D4": -410.7, "LC-ωPBE-D3(BJ)": -422.9, "ωB97M-V in C-PCM": -333.1}, "energy_without_thermal_terms_by_ωB97M-V_kJ_per_mol": -534.0, "centre": "Ti6", "centre's_charge": 1.27, "centre's_neighbours": [{"atoms": "Ti6–N5", "group": "NH₂(Ti), which leaves", "length_ang": 2.205, "bond_order": 0.43, "charge": -0.93, "hydrogen_bonds_accepted": 0}, {"atoms": "Ti6–N7", "group": "NH₃", "length_ang": 2.405, "bond_order": 0.2, "charge": -0.84, "hydrogen_bonds_accepted": 0, "angle_from_the_leaving_atom": 88}, {"atoms": "Ti6–N8", "group": "NH₃", "length_ang": 2.288, "bond_order": 0.31, "charge": -0.78, "hydrogen_bonds_accepted": 0, "angle_from_the_leaving_atom": 153}, {"atoms": "Ti6–N9", "group": "NH₃", "length_ang": 2.293, "bond_order": 0.31, "charge": -0.8, "hydrogen_bonds_accepted": 0, "angle_from_the_leaving_atom": 76}, {"atoms": "Ti6–O10", "group": "O(O)", "length_ang": 1.957, "bond_order": 0.63, "charge": -0.58, "hydrogen_bonds_accepted": 0, "angle_from_the_leaving_atom": 81}, {"atoms": "Ti6–O11", "group": "O(O)", "length_ang": 1.97, "bond_order": 0.62, "charge": -0.59, "hydrogen_bonds_accepted": 0, "angle_from_the_leaving_atom": 124}, {"atoms": "Ti6–O14", "group": "O", "length_ang": 1.716, "bond_order": 1.64, "charge": -0.91, "hydrogen_bonds_accepted": 0, "angle_from_the_leaving_atom": 96}]}, {"point": "saddle 4", "what": "Between the two ends of its descents, Ti6–N5 breaks.", "unstable_mode_per_cm": "61i", "that_mode_mostly_changes": ["N5–Ti6"], "free_energy_at_25_C_kJ_per_mol": {"ωB97M-V": -354.0, "PBE0-D3(BJ)": -337.3, "r²SCAN-D4": -372.4, "LC-ωPBE-D3(BJ)": -377.0, "ωB97M-V in C-PCM": -298.5}, "energy_without_thermal_terms_by_ωB97M-V_kJ_per_mol": -482.8, "centre": "Ti6", "centre's_charge": 1.27, "centre's_neighbours": [{"atoms": "Ti6–N5", "group": "NH₂(Ti), which leaves", "length_ang": 3.411, "bond_order": 0.03, "charge": -1.01, "hydrogen_bonds_accepted": 1}, {"atoms": "Ti6–N7", "group": "NH₃", "length_ang": 2.252, "bond_order": 0.35, "charge": -0.81, "hydrogen_bonds_accepted": 0, "angle_from_the_leaving_atom": 76}, {"atoms": "Ti6–N8", "group": "NH₃", "length_ang": 2.223, "bond_order": 0.36, "charge": -0.79, "hydrogen_bonds_accepted": 0, "angle_from_the_leaving_atom": 60}, {"atoms": "Ti6–N9", "group": "NH₃", "length_ang": 2.225, "bond_order": 0.37, "charge": -0.8, "hydrogen_bonds_accepted": 0, "angle_from_the_leaving_atom": 93}, {"atoms": "Ti6–O10", "group": "O(O)", "length_ang": 1.947, "bond_order": 0.64, "charge": -0.57, "hydrogen_bonds_accepted": 0, "angle_from_the_leaving_atom": 84}, {"atoms": "Ti6–O11", "group": "O(O)", "length_ang": 1.955, "bond_order": 0.63, "charge": -0.58, "hydrogen_bonds_accepted": 0, "angle_from_the_leaving_atom": 74}, {"atoms": "Ti6–O14", "group": "O", "length_ang": 1.681, "bond_order": 1.78, "charge": -0.82, "hydrogen_bonds_accepted": 0, "angle_from_the_leaving_atom": 163}], "other_imaginary_modes_counted_as_real_per_cm": ["19i"]}, {"point": "the products' complex", "molecules": "TiH₁₂N₄O₂ + TiH₈N₃O₃⁻", "free_energy_at_25_C_kJ_per_mol": {"ωB97M-V": -382.9, "PBE0-D3(BJ)": -364.7, "r²SCAN-D4": -397.8, "LC-ωPBE-D3(BJ)": -406.2, "ωB97M-V in C-PCM": -329.2}, "energy_without_thermal_terms_by_ωB97M-V_kJ_per_mol": -512.6, "centre": "Ti6", "centre's_charge": 1.27, "centre's_neighbours": [{"atoms": "Ti6–N5", "group": "NH₃(Ti), which leaves", "length_ang": 6.349, "bond_order": 0, "charge": -0.79, "hydrogen_bonds_accepted": 0}, {"atoms": "Ti6–N7", "group": "NH₂", "length_ang": 2.022, "bond_order": 0.67, "charge": -1.05, "hydrogen_bonds_accepted": 1}, {"atoms": "Ti6–N8", "group": "NH₃", "length_ang": 2.254, "bond_order": 0.34, "charge": -0.78, "hydrogen_bonds_accepted": 0}, {"atoms": "Ti6–N9", "group": "NH₃", "length_ang": 2.276, "bond_order": 0.32, "charge": -0.77, "hydrogen_bonds_accepted": 0}, {"atoms": "Ti6–O10", "group": "O(O)", "length_ang": 1.943, "bond_order": 0.65, "charge": -0.57, "hydrogen_bonds_accepted": 0}, {"atoms": "Ti6–O11", "group": "O(O)", "length_ang": 1.941, "bond_order": 0.66, "charge": -0.57, "hydrogen_bonds_accepted": 0}, {"atoms": "Ti6–O14", "group": "O", "length_ang": 1.727, "bond_order": 1.5, "charge": -0.92, "hydrogen_bonds_accepted": 1}]}], "barrier": {"at_25_C_kJ_per_mol": {"ωB97M-V": 45.9, "PBE0-D3(BJ)": 37.0, "r²SCAN-D4": 38.4, "LC-ωPBE-D3(BJ)": 45.8, "ωB97M-V in C-PCM": 34.7}, "range_over_the_methods_kJ_per_mol": 11.2, "that_range_as_percent_of_ωB97M-V's_barrier": 24, "by_ωB97M-V_it_runs": "from intermediate 4 to saddle 4", "its_parts_by_ωB97M-V_kJ_per_mol": {"energy_in_a_vacuum": -0.7, "the_continuum": 52.0, "zero_point_energy": -4.3, "thermal_enthalpy": -1.8, "minus_T_times_entropy": 0.8}, "the_same_rise_by_the_structures'_B3LYP-D4_kJ_per_mol": 38.5}, "rates": [{"celsius": 25, "barrier_by_ωB97M-V_kJ_per_mol": 45.9, "log10_of_the_rate_per_second_with_1_mol_per_L_of_etchant": {"ωB97M-V": 4.8, "PBE0-D3(BJ)": 6.3, "r²SCAN-D4": 6.1, "LC-ωPBE-D3(BJ)": 4.8, "ωB97M-V in C-PCM": 6.7}}, {"celsius": 80, "barrier_by_ωB97M-V_kJ_per_mol": 46.2, "log10_of_the_rate_per_second_with_1_mol_per_L_of_etchant": {"ωB97M-V": 6.0, "PBE0-D3(BJ)": 7.4, "r²SCAN-D4": 7.1, "LC-ωPBE-D3(BJ)": 6.0, "ωB97M-V in C-PCM": 7.7}}], "another_path": {"mechanism": "binding first: the metal takes a new group, beside its waters or in place of one, and the bond breaks afterwards", "points": ["the reactants' complex", {"point": "saddle 5", "what": "Between the two ends of its descents, Ti6–O10 forms.", "unstable_mode_per_cm": "77i", "that_mode_mostly_changes": ["Ti6–O10"], "free_energy_at_25_C_kJ_per_mol": {"ωB97M-V": -273.5, "PBE0-D3(BJ)": -257.9, "r²SCAN-D4": -280.3, "LC-ωPBE-D3(BJ)": -298.6, "ωB97M-V in C-PCM": -226.9}, "energy_without_thermal_terms_by_ωB97M-V_kJ_per_mol": -403.2, "centre": "Ti6", "centre's_charge": 1.28, "centre's_neighbours": [{"atoms": "Ti6–N5", "group": "NH₂(Ti), which leaves", "length_ang": 2.126, "bond_order": 0.5, "charge": -0.95, "hydrogen_bonds_accepted": 0}, {"atoms": "Ti6–N7", "group": "NH₃", "length_ang": 2.197, "bond_order": 0.38, "charge": -0.81, "hydrogen_bonds_accepted": 0, "angle_from_the_leaving_atom": 146}, {"atoms": "Ti6–N8", "group": "NH₃", "length_ang": 2.248, "bond_order": 0.33, "charge": -0.81, "hydrogen_bonds_accepted": 0, "angle_from_the_leaving_atom": 79}, {"atoms": "Ti6–N9", "group": "NH₂", "length_ang": 1.936, "bond_order": 0.97, "charge": -0.94, "hydrogen_bonds_accepted": 0, "angle_from_the_leaving_atom": 97}, {"atoms": "Ti6–O10", "group": "O(O)", "length_ang": 3.203, "bond_order": 0.04, "charge": -0.71, "hydrogen_bonds_accepted": 2, "angle_from_the_leaving_atom": 94}, {"atoms": "Ti6–O14", "group": "O", "length_ang": 1.667, "bond_order": 1.86, "charge": -0.76, "hydrogen_bonds_accepted": 0, "angle_from_the_leaving_atom": 105}]}, "intermediate 2", "saddle 3", "intermediate 3", "intermediate 4", "saddle 4", "the products' complex"], "barrier_at_25_C_kJ_per_mol": {"ωB97M-V": 45.9, "PBE0-D3(BJ)": 37.0, "r²SCAN-D4": 38.4, "LC-ωPBE-D3(BJ)": 45.8, "ωB97M-V in C-PCM": 34.7}}, "net_reaction": {"about": "That bond's reaction with the neutral reagent, between separate molecules in the continuum with no explicit water, each at 1 mol/L but for water, which is pure. The form of [NH2][Ti]([NH2])([NH2])[NH][Ti]([NH2])([NH2])[NH2] that is used has N(Ti)(Ti) and NH₃(Ti) in place of the named form's NH(Ti)(Ti) and NH₂(Ti), since none was found that is clearly lower by ωB97M-V. Against eight measured equilibria, ωB97M-V's net reactions are 28 kJ/mol (109%) too favourable for the four in which HF replaces a borate's OH, and 6 (47%) off on average for the rest.", "smiles": "OO + [NH2][Ti]([NH2])([NH2])[NH][Ti]([NH2])([NH2])[NH2] >> [NH2][Ti]([NH2])([NH2])[NH2] + [NH2][Ti]([NH2])([NH2])[O]O", "free_energy_at_25_C_kJ_per_mol": {"ωB97M-V": -51.8, "PBE0-D3(BJ)": -43.0, "r²SCAN-D4": -53.4, "LC-ωPBE-D3(BJ)": -48.7, "CCSD(T)": -11.8, "ωB97M-V in C-PCM": -55.4}, "energy_without_thermal_terms_by_ωB97M-V_kJ_per_mol": -39.1}, "other_saddles_or_held_points": {"about": "These are the structures' own B3LYP-D4 energies, with no thermal terms, above the reactants' complex. None is on the paths above.", "list": [{"between": ["the products' complex", "an intermediate with the bond whole, and a new group other than water on the metal"], "is_a_saddle": true, "energy_kJ_per_mol": -18.9, "changing_bonds_ang": ["N–Ti 3.16"]}, {"between": ["the products' complex", "intermediate 2"], "is_a_saddle": false, "energy_kJ_per_mol": 4.6, "changing_bonds_ang": ["N–Ti 3.69"]}, {"between": ["the reactants' complex", "a side reaction's product"], "is_a_saddle": true, "energy_kJ_per_mol": 56.9, "changing_bonds_ang": ["N–H 4.38"]}]}, "starts_in_the_search": 10271, "series": ["M(NH₂)₃–NHM(NH₂)₃, in which what changes is the element M", "Ti(NH₂)₃–NHTi(NH₂)₃ with each etchant"], "structures_ang": {"the separate cluster": ["N 2.325 -2.134 0.810", "Ti 0.599 -1.329 1.126", "N 0.876 0.056 2.472", "N -0.730 -2.518 1.861", "N -0.024 -0.660 -0.457", "Ti -0.499 0.950 -0.985", "N 0.968 2.184 -0.927", "N -0.995 0.728 -3.076", "N -2.111 1.529 -0.122", "H 2.851 -2.657 1.512", "H 2.803 -2.211 -0.088", "H 1.640 0.731 2.434", "H 0.125 0.445 3.043", "H -1.644 -2.730 1.460", "H -0.568 -3.133 2.661", "H -1.318 1.605 -3.498", "H 1.939 1.999 -0.675", "H 0.845 3.192 -1.050", "H -1.740 0.040 -3.222", "H -0.193 0.414 -3.630", "H -2.703 1.005 0.523", "H -2.448 2.494 -0.171"], "the reactants' complex": ["N 3.340 -0.067 -1.061", "Ti 1.247 0.790 -0.916", "N 2.385 2.182 0.963", "N 1.302 -0.625 1.064", "N -0.568 1.563 0.057", "Ti -2.256 0.371 0.464", "N -2.787 -1.721 0.121", "N -2.226 0.288 -1.787", "N -1.767 -0.114 2.282", "O -0.325 -2.932 0.251", "O -0.045 -2.963 -1.200", "O 1.554 2.107 -1.989", "O 0.524 -0.478 -1.877", "O -3.599 1.338 0.666", "H 4.039 0.434 -0.507", "H 3.662 -0.038 -2.031", "H 2.305 3.178 0.748", "H 3.382 1.992 1.082", "H 0.864 -0.172 1.867", "H 2.231 -0.920 1.366", "H -0.850 2.347 -0.538", "H -1.866 -2.252 0.188", "H 0.751 -1.480 0.855", "H -2.292 1.225 -2.192", "H -2.940 -0.281 -2.244", "H -2.271 0.210 3.109", "H -3.231 -1.970 -0.765", "H -1.116 -0.845 2.569", "H -0.278 1.997 0.936", "H 3.381 -1.047 -0.770", "H -3.388 -2.075 0.866", "H -1.290 -0.081 -2.036", "H 0.174 -2.005 -1.420", "H 1.955 2.044 1.880"], "saddle 1": ["N 2.336 1.892 1.926", "Ti 0.641 0.456 1.494", "N -0.603 2.479 2.365", "N 0.441 1.997 -0.497", "N -1.316 -0.108 0.756", "Ti -1.600 -1.327 -0.983", "N -0.565 -2.559 -2.348", "N -0.479 -2.718 0.403", "N -1.602 0.154 -2.255", "O 1.886 -1.964 -2.380", "O 1.841 -0.550 -2.027", "O 0.571 -0.235 3.067", "O 1.622 -0.635 0.528", "O -3.193 -1.837 -0.877", "H 2.616 2.431 1.103", "H 2.128 2.569 2.664", "H -1.614 2.336 2.316", "H -0.411 3.361 1.886", "H 1.275 1.966 -1.087", "H 0.244 2.982 -0.314", "H -1.796 -0.555 1.541", "H -0.619 -3.562 -2.152", "H -0.331 1.629 -1.063", "H 0.430 -2.242 0.519", "H -0.893 -2.796 1.334", "H -0.791 0.458 -2.795", "H 0.762 -2.250 -2.378", "H -2.439 0.562 -2.672", "H -1.852 0.745 0.579", "H 3.163 1.373 2.230", "H -0.925 -2.441 -3.297", "H -0.306 -3.667 0.069", "H 1.758 -0.568 -1.006", "H -0.381 2.626 3.352"], "intermediate 1": ["N 3.356 -1.743 0.637", "Ti 1.163 -1.496 0.121", "N 0.958 -2.099 2.613", "N 1.620 0.604 1.341", "N -0.871 -0.833 0.478", "Ti -1.926 0.863 -0.279", "N -1.874 -0.365 -2.184", "N -2.504 2.323 -1.870", "N -1.181 2.218 0.896", "O -0.047 1.652 -3.057", "O 0.252 1.548 -1.615", "O 0.891 -3.165 -0.229", "O 1.486 -0.713 -1.408", "O -3.447 0.583 0.363", "H 3.859 -0.853 0.634", "H 3.534 -2.177 1.546", "H 1.765 -2.610 2.978", "H 0.156 -2.724 2.717", "H 0.731 1.103 1.454", "H 2.230 1.219 0.800", "H -1.456 -1.647 0.272", "H -1.498 -1.308 -2.076", "H 2.041 0.512 2.268", "H -2.622 3.273 -1.516", "H -1.694 2.305 -2.524", "H -1.645 2.621 1.710", "H -1.227 0.173 -2.792", "H -0.372 2.793 0.658", "H -0.947 -0.728 1.493", "H 3.810 -2.336 -0.062", "H -2.768 -0.449 -2.673", "H -3.348 2.090 -2.398", "H 0.776 0.680 -1.547", "H 0.801 -1.314 3.249"], "saddle 2": ["N 2.451 2.571 1.880", "Ti 0.960 0.885 1.596", "N -0.625 2.656 2.041", "N 0.747 2.212 -0.620", "N -0.767 -0.115 0.830", "Ti -1.042 -0.978 -1.138", "N -0.658 -2.281 -2.910", "N -0.401 -3.036 -0.066", "N -2.866 -1.645 -0.900", "O 1.801 -2.211 -1.662", "O 1.079 -0.981 -1.302", "O 0.993 0.411 3.230", "O 2.110 -0.195 0.731", "O -1.370 0.473 -1.953", "H 2.663 3.071 1.014", "H 2.153 3.273 2.562", "H -1.203 2.889 1.231", "H -0.196 3.531 2.352", "H 0.001 1.756 -1.159", "H 1.601 2.139 -1.175", "H -0.962 -0.869 1.494", "H -1.205 -3.142 -2.949", "H 0.521 3.205 -0.554", "H 0.542 -3.106 -0.485", "H -0.296 -3.016 0.949", "H -3.112 -2.566 -0.536", "H 0.343 -2.522 -2.770", "H -3.710 -1.194 -1.252", "H -1.575 0.506 0.921", "H 3.336 2.191 2.225", "H -0.762 -1.812 -3.811", "H -0.916 -3.887 -0.296", "H 1.629 -0.584 -0.305", "H -1.266 2.370 2.785"], "intermediate 2": ["N 3.728 0.181 -1.712", "Ti 1.536 0.685 -1.377", "N 2.735 1.918 0.489", "N 1.807 -1.070 0.394", "N -0.170 1.062 -0.129", "Ti -2.039 -0.022 -0.187", "N -3.772 -1.508 0.118", "N -1.538 -0.571 2.192", "N -3.121 1.364 0.719", "O -0.985 -1.770 -0.179", "O -0.700 -2.316 -1.503", "O 1.549 2.137 -2.311", "O 0.948 -0.581 -2.440", "O -2.453 0.281 -1.795", "H 4.095 -0.476 -1.021", "H 4.331 1.006 -1.686", "H 2.104 2.600 0.915", "H 3.541 2.446 0.147", "H 0.848 -1.446 0.375", "H 2.011 -0.779 1.351", "H -0.419 2.046 -0.251", "H -3.811 -1.869 1.074", "H 2.445 -1.837 0.173", "H -1.161 0.228 2.706", "H -0.843 -1.317 2.252", "H -3.771 1.990 0.244", "H -3.678 -2.320 -0.496", "H -3.240 1.478 1.726", "H 0.153 1.008 0.841", "H 3.864 -0.252 -2.629", "H -4.682 -1.086 -0.074", "H -2.357 -0.889 2.714", "H -0.030 -1.642 -1.886", "H 3.074 1.321 1.246"], "saddle 3": ["N -0.211 -3.754 1.376", "Ti -0.857 -1.715 0.614", "N 1.532 -1.730 0.045", "N -0.622 -2.970 -1.646", "N -0.859 -0.004 -0.727", "Ti 0.425 1.703 -0.708", "N -1.439 2.480 0.650", "N 1.098 1.279 1.370", "N 1.055 3.697 -0.371", "O -0.695 3.989 -2.084", "O -0.465 2.557 -2.242", "O -2.542 -2.120 0.589", "O -0.559 -0.904 2.123", "O 1.754 0.938 -1.428", "H -0.774 -4.010 2.190", "H -0.327 -4.508 0.695", "H 1.740 -0.908 -0.536", "H 1.854 -2.555 -0.465", "H 0.085 -2.578 -2.272", "H -0.403 -3.964 -1.553", "H -1.830 0.316 -0.730", "H -1.766 1.768 1.308", "H -1.513 -2.919 -2.145", "H 0.553 0.471 1.738", "H 2.089 1.036 1.420", "H 2.015 3.923 -0.641", "H 0.126 4.115 -1.278", "H 0.900 4.117 0.547", "H -0.723 -0.406 -1.658", "H 0.766 -3.780 1.679", "H -2.236 2.711 0.053", "H 0.957 2.064 2.007", "H -1.243 3.318 1.202", "H 2.116 -1.657 0.880"], "intermediate 3": ["N -0.266 3.170 2.495", "Ti 0.622 1.739 0.967", "N -1.731 1.045 1.048", "N -0.689 3.284 -0.646", "N 0.664 0.499 -0.814", "Ti -0.168 -1.430 -1.159", "N 2.093 -2.144 -0.900", "N -0.104 -1.818 1.045", "N -0.520 -3.666 -1.135", "O 0.239 -1.544 -2.984", "O 1.450 -2.041 -3.606", "O 1.091 0.540 2.134", "O 2.014 2.733 0.680", "O -1.809 -0.985 -1.201", "H -0.980 2.734 3.083", "H 0.467 3.505 3.125", "H -1.944 0.539 1.909", "H -1.915 0.400 0.269", "H -1.459 2.823 -1.136", "H -0.051 3.630 -1.366", "H 1.654 0.454 -1.067", "H 2.298 -3.052 -0.479", "H -1.089 4.112 -0.197", "H -1.032 -1.947 1.452", "H 0.446 -2.640 1.300", "H -0.757 -3.995 -2.074", "H -1.303 -3.926 -0.530", "H 0.282 -4.221 -0.827", "H 0.251 1.078 -1.551", "H -0.695 4.002 2.083", "H 2.265 -2.212 -1.921", "H 0.330 -0.997 1.518", "H 2.756 -1.477 -0.501", "H -2.408 1.807 0.982"], "intermediate 4": ["N 3.222 0.325 2.083", "Ti 1.375 0.093 0.755", "N 2.738 -1.857 -0.098", "N 1.114 -1.784 2.436", "N -0.185 -0.924 -0.277", "Ti -1.776 -0.067 -1.541", "N -0.614 2.036 -1.455", "N -3.531 1.348 -1.935", "N -2.266 0.725 0.554", "O -0.496 -0.562 -2.936", "O -1.634 0.166 -3.492", "O 2.024 1.075 -0.523", "O 0.379 1.120 1.744", "O -2.842 -1.404 -1.399", "H 4.039 -0.203 1.768", "H 3.502 1.309 2.096", "H 3.699 -1.908 0.248", "H 2.804 -1.781 -1.116", "H 0.682 -1.434 3.294", "H 1.992 -2.230 2.712", "H -0.692 -1.468 0.426", "H 0.357 1.830 -1.171", "H 0.508 -2.531 2.090", "H -3.890 1.187 -2.878", "H -4.316 1.210 -1.295", "H -2.787 0.032 1.093", "H -2.810 1.589 0.591", "H -1.376 0.901 1.053", "H 0.235 -1.631 -0.884", "H 3.058 0.059 3.056", "H -0.580 2.452 -2.387", "H -3.278 2.337 -1.884", "H -0.967 2.755 -0.823", "H 2.313 -2.765 0.097"], "saddle 4": ["N 3.096 1.366 -1.195", "Ti 1.206 0.427 -0.241", "N 3.055 -1.113 0.551", "N 2.293 1.714 1.640", "N 0.125 -0.462 1.260", "Ti -3.020 -0.270 -0.046", "N -1.815 -1.309 -1.640", "N -2.331 -2.148 0.924", "N -2.442 1.346 -1.462", "O -3.157 1.336 1.046", "O -3.219 0.126 1.858", "O 0.962 -0.686 -1.577", "O 0.203 1.819 -0.563", "O -4.558 -0.653 -0.607", "H 3.221 1.052 -2.160", "H 3.027 2.386 -1.227", "H 3.742 -1.296 -0.184", "H 3.581 -0.813 1.374", "H 2.970 2.433 1.376", "H 1.538 2.195 2.132", "H -0.266 0.180 1.954", "H -1.884 -2.328 -1.609", "H 2.753 1.118 2.330", "H -2.289 -3.031 0.411", "H -2.785 -2.329 1.821", "H -1.451 1.583 -1.224", "H -3.001 2.184 -1.296", "H -2.489 1.151 -2.464", "H 0.632 -1.171 1.795", "H 3.964 1.148 -0.701", "H -0.795 -1.076 -1.607", "H -1.364 -1.817 1.117", "H -2.143 -1.042 -2.571", "H 2.641 -2.018 0.785"], "the products' complex": ["N 2.229 -0.461 2.758", "Ti 1.442 -1.654 0.616", "N -0.541 -1.500 1.598", "N 1.061 0.733 0.317", "N 3.514 -1.047 -0.018", "Ti -2.441 0.857 -1.125", "N -0.763 1.158 -2.214", "N -1.899 -1.268 -1.648", "N -1.968 3.024 -0.617", "O -4.105 0.280 -1.943", "O -4.120 1.705 -1.600", "O 0.863 -2.026 -0.969", "O 1.916 -3.147 1.353", "O -2.349 0.467 0.555", "H 1.451 -0.165 3.353", "H 2.789 0.377 2.584", "H -0.468 -1.335 2.604", "H -1.171 -0.765 1.212", "H 0.470 0.898 -0.516", "H 0.574 1.155 1.109", "H 3.988 -1.832 -0.473", "H -0.293 0.451 -2.779", "H 1.918 1.275 0.188", "H -2.005 -1.444 -2.649", "H -0.929 -1.527 -1.395", "H -1.948 3.636 -1.435", "H -1.060 3.113 -0.156", "H -2.664 3.411 0.024", "H 3.521 -0.276 -0.689", "H 2.805 -1.085 3.326", "H 4.109 -0.763 0.764", "H -2.522 -1.923 -1.173", "H -0.370 2.068 -2.455", "H -1.034 -2.390 1.495"], "saddle 5": ["N 3.459 0.208 -1.077", "Ti 1.317 0.925 -0.856", "N 2.443 2.085 1.213", "N 1.407 -0.710 0.906", "N -0.540 1.443 0.161", "Ti -2.226 0.196 0.511", "N -3.219 -1.711 0.058", "N -2.147 0.202 -1.736", "N -1.685 -0.468 2.247", "O -0.618 -2.519 -0.040", "O -0.146 -2.659 -1.433", "O 1.581 2.404 -1.710", "O 0.677 -0.215 -2.017", "O -3.473 1.250 0.844", "H 3.547 -0.805 -0.965", "H 4.107 0.635 -0.412", "H 3.178 1.523 1.647", "H 1.774 2.303 1.954", "H 2.304 -1.178 1.044", "H 0.703 -1.432 0.653", "H -0.879 2.254 -0.365", "H -2.332 -2.262 -0.072", "H 1.134 -0.327 1.811", "H -1.162 0.011 -2.001", "H -2.368 1.136 -2.088", "H -1.009 -1.214 2.410", "H -3.804 -1.795 -0.775", "H -2.121 -0.219 3.134", "H -0.290 1.827 1.076", "H 3.811 0.430 -2.011", "H -3.736 -2.107 0.843", "H -2.746 -0.449 -2.246", "H 0.185 -1.734 -1.649", "H 2.874 2.971 0.940"]}, "run_times": ["search by a learned potential (OrbMol-v2) plus a model of solvation (34 atoms): 1,147 s on 32 vCPUs (AMD EPYC).", "convergence of saddles, with the descents to their ends, by B3LYP-D4 in C-PCM water, in PySCF, 14 runs (34 atoms): 855 to 3,394 s each on 16 vCPUs (AMD EPYC, Intel Xeon).", "relaxation of the lowest candidates by B3LYP-D4 in C-PCM water, in PySCF, 12 runs (34 atoms): 505 to 1,718 s each on 16 vCPUs (AMD EPYC, Intel Xeon).", "search by a learned potential (OrbMol-v2) plus a model of solvation, 13 runs (12 to 34 atoms): 29 to 2,230 s each on 16 vCPUs (AMD EPYC, Intel Xeon).", "vibrations by B3LYP-D4 in C-PCM water, in PySCF, 14 runs (34 atoms): 1,080 to 2,720 s each on 32 vCPUs (AMD EPYC, Intel Xeon).", "def2-TZVPD single points in PySCF, in four functionals in SMD water, and in ωB97M-V also in C-PCM and a vacuum, 19 runs (34 atoms): 1,237 to 2,168 s each on 8 vCPUs (AMD EPYC, Intel Xeon).", "relaxation of the lowest candidates by B3LYP-D4 in C-PCM water, in PySCF, 3 runs (22 atoms): 422 to 673 s each on 8 vCPUs (AMD EPYC).", "vibrations by B3LYP-D4 in C-PCM water, in PySCF, 3 runs (22 atoms): 605 to 843 s each on 16 vCPUs (AMD EPYC, Intel Xeon).", "def2-TZVPD single points in PySCF, in four functionals in SMD water, and in ωB97M-V also in C-PCM and a vacuum, 10 runs (4 to 22 atoms): 22 to 922 s each on 4 vCPUs (AMD EPYC, Intel Xeon).", "relaxation of the lowest candidates by B3LYP-D4 in C-PCM water, in PySCF, 7 runs (4 to 13 atoms): 19 to 206 s each on 4 vCPUs (AMD EPYC, Intel Xeon).", "vibrations by B3LYP-D4 in C-PCM water, in PySCF, 7 runs (4 to 13 atoms): 13 to 375 s each on 4 vCPUs (AMD EPYC, Intel Xeon).", "search by a learned potential (OrbMol-v2) plus a model of solvation, with no result as it stopped with an error: 42 s on 16 vCPUs (Intel Xeon).", "search by a learned potential (OrbMol-v2) plus a model of solvation (4 atoms): 60 s on 4 vCPUs (AMD EPYC)."]}